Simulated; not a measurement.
{"formula": "FrCaAlF6", "space_group": "Imma", "property": "refractive index and optical absorption", "method": {"name": "r²SCAN by independent particles, moved to HSE06's gap, without excitons, local fields, phonons or spin–orbit coupling", "program": "dft", "known_error": "In our tests on 54 crystals with direct gaps over 1.2 eV, it missed the refractive index measured below the gap by 3% on average, while Abbe numbers were about a quarter too high, and absorption near the edge was often only half the measured."}, "notes": ["The onsets rest on HSE06's gap, which is too narrow in such halides, and leave out excitons, which lower a real edge and so take back part of that error. In our tests on five, that gap lay from 1.5 eV under the measured edge of absorption to 0.3 above it.", "The remaining notes are on the crystal's structure and ground state.", "Nearly all the compounds of Fr from which the hull is built are copies of like elements' compounds, so a missing competing phase is likelier than usual.", "The gap of a halide in r²SCAN is typically 25 to 35% too narrow, by our tests."], "caution": "Some of these results are doubtful; see the notes after them.", "values": {"refractive_index_at_long_wavelengths": 1.46, "electronic_permittivity": 2.12, "refractive_index_at_589_nm": 1.46, "birefringence_at_long_wavelengths": 0.004, "birefringence_at_589_nm": 0.004, "abbe_number": 100, "onset_of_direct_absorption_at_1_per_μm_eV": 8.88, "onset_above_band_gap_eV": 0.12, "onset_of_direct_absorption_at_10_per_μm_eV": 9.85, "direct_absorption_at_589_nm_per_μm": 0, "efficiency_of_an_ideal_solar_cell_0.5_μm_thick_by_direct_absorption_percent": 0.0}, "structure": {"cell": {"a": 7.278, "b": 7.85, "c": 10.4}, "sites": [["Fr", "4e", 0, 0.25, 0.6072], ["Ca", "4a", 0, 0, 0], ["Al", "4c", 0.25, 0.25, 0.25], ["F", "4e", 0, 0.25, 0.2677], ["F", "4e", 0, 0.25, 0.902], ["F", "16j", 0.2334, 0.0884, 0.1281]], "relaxed_in": "r²SCAN", "starting_structure": "a guess, made by putting other elements into another crystal's structure, with its cell estimated from like compounds, by learned potentials and a fit to DFT's volumes"}, "ground_state": {"method": "r²SCAN", "program": "dft", "energy_above_hull_meV_per_atom": 0, "magnetic_order": "none"}, "notes_on_the_results": {"notes": ["Every transition is moved up by 1.22 eV, which makes the least direct gap 8.82 eV, as in HSE06. The band gap in HSE06 is 8.76 eV, and without phonons nothing is absorbed between the two.", "The transition across r²SCAN's least direct gap, at Γ, is allowed: its Kane energy 2|p|²/m is 1.59 eV, as a mean over polarisations (0.00 along a, 0.00 along b and 4.8 along c). Another strong transition lies only 0.06 eV higher, and isn't counted.", "Some polarisation reaches 1 per μm at 8.83 eV, and at 8.93 eV all of them do, a spread of 0.10 eV. By axis, it is first reached at 8.90 eV along a, 8.93 eV along b and 8.83 eV along c.", "Up to 16 eV, the mean ε₂, smoothed by 0.1 eV, has peaks of 2.1 at 11.8 eV and 3.5 at 14.3 eV.", "Spin–orbit coupling, which is left out, narrows the least direct gap by 0.22 eV, and may move the onsets by as much."]}, "run_times": {"this_property": ["HSE06 single point with band energies (18 atoms, 3×3×3 k-mesh, bands at 6 k-points): 24 s on 32 vCPUs (Intel Xeon).", "r²SCAN single point with independent-particle optics, 2 runs (18 atoms, 4×4×4 k-mesh): 41 s (1 k-point for the optics, 59 empty bands) and 13 min (84 empty bands, k·p interpolation between the k-points) on 4 vCPUs (Intel Xeon).", "Together these used 67 vCPU-minutes."]}}